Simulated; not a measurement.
{"material": "amorphous Ti₀.₉Hf₀.₁O₁.₄₅N₀.₃₆ on 4H-SiC", "family": "amorphous insulators on GaN and silicon carbide", "design": {"channel": "4H-SiC", "host": "Ti", "guest": "Hf", "share": 0.1, "nitrogen": 0.2}, "what": "one periodic stack of amorphous Ti₀.₉Hf₀.₁O₁.₄₅N₀.₃₆ and 4H-SiC(0001), with two interfaces", "formula": "Hf4Ti34C120H24N16O64Si120", "method": "Quenched from the melt with the learned potential PET-MAD, and partly relaxed in r²SCAN with the channel's inner planes held. The barriers use this stack's line-up, HSE06 edges for the channel, and dielectric-dependent PBE0 edges for the vibrating glass. The channel is two mirrored halves, whose backs are capped with hydrogen and face each other across a gap.", "check_against_measurements": {"summary": "Barriers for holes were compared with 18 photoemission values from three groups, mostly of simple oxides on GaN. A change of insulator within one group's values was 0.63 eV off, against 1.03 eV for predicting no change, but among the metal oxides alone it was hardly better than predicting no change. Barriers for electrons failed the same check (1.6 eV off, no better than no change), and oxynitrides, the interface's own dipole and the other properties are unchecked.", "properties": {"barrier for holes": {"bar": "missed, with an error in a change of 0.63 eV, where 0.5 was allowed and predicting no change gives 1.03", "least_change_taken_as_resolved": "0.65 eV"}}, "failed": {"barrier for electrons": "an error in a change of 1.63 eV, against a bar of 0.50 and 1.60 for predicting no change"}}, "known_limit": "Against 12 measured cases on GaN and SiC, ten of this method's conduction edges were within about 0.8 eV, as often high as low. MgO's was about 3 eV too low, and that of an oxide of Al and Ti 1.5 eV too high. So a change in the barrier for electrons between insulators was no better than predicting none.", "caveats": ["By our own rule, a cell is partly crystallised if its cations' strongest Bragg peak is over half a perfect crystal's. Glassy ones have 0.15 to 0.4 of it, and some lie between.", "The hybrid's gaps of these glasses can miss those of real films by about 2 eV either way. Silica's is 9.9 eV against a measured 8.9 (Afanas'ev and Stesmans, 2000), and MgO's barriers on GaN are 2.3 eV for holes and 0.1 for electrons, against a measured 1.2 and 2.8 (Supardan and colleagues, 2019)."], "quench_ps": 13.8, "partly_crystallised": false, "strongest_bragg_peak_of_the_cations": 0.252, "barriers_ev": {"electrons": -0.54, "holes": 0.842}, "r2scan_gap_at_one_k_point_ev": 1.985, "largest_force_left_ev_angstrom": 0.096, "structure_from_learned_potential": {"lattice_angstrom": [[9.228, 5.328, 0.0], [-9.228, 5.328, 0.0], [0.0, 0.0, 45.146]], "sites_fractional": [["Si", 0.9996, 0.5025, 0.6065], ["Si", 0.168, 0.835, 0.6076], ["Si", 0.0007, 0.0031, 0.6074], ["Si", 0.1641, 0.3342, 0.6065], ["Si", 0.3369, 0.6728, 0.607], ["Si", 0.3312, 0.1683, 0.6068], ["Si", 0.5008, 0.5031, 0.6058], ["Si", 0.6697, 0.8379, 0.6063], ["Si", 0.5028, 0.0025, 0.608], ["Si", 0.6665, 0.337, 0.6069], ["Si", 0.8387, 0.6701, 0.6069], ["Si", 0.8342, 0.1706, 0.6085], ["C", 0.1684, 0.669, 0.5934], ["C", 0.3351, 0.0024, 0.5941], ["C", 0.1661, 0.1688, 0.5926], ["C", 0.3327, 0.5027, 0.5934], ["C", 0.5025, 0.8372, 0.5926], ["C", 0.4986, 0.3347, 0.5932], ["C", 0.6695, 0.6692, 0.5934], ["C", 0.8355, 0.0043, 0.5935], ["C", 0.6674, 0.1696, 0.5939], ["C", 0.8333, 0.5014, 0.5926], ["C", 0.0031, 0.8376, 0.5931], ["C", 0.9995, 0.3357, 0.5934], ["Si", 0.167, 0.6672, 0.5514], ["Si", 0.3336, 0.0003, 0.5517], ["Si", 0.1663, 0.1667, 0.5511], ["Si", 0.3329, 0.5005, 0.5513], ["Si", 0.5003, 0.8342, 0.5512], ["Si", 0.4996, 0.3333, 0.5512], ["Si", 0.6674, 0.6672, 0.5513], ["Si", 0.8338, 0.001, 0.5515], ["Si", 0.6668, 0.167, 0.5517], ["Si", 0.8332, 0.5001, 0.5511], ["Si", 0.0007, 0.8342, 0.5514], ["Si", 0.9995, 0.3334, 0.5514], ["C", 0.1667, 0.5, 0.5374], ["C", 0.3333, 0.8333, 0.5374], ["C", 0.1667, 1.0, 0.5374], ["C", 0.3333, 0.3333, 0.5374], ["C", 0.5, 0.6667, 0.5374], ["C", 0.5, 0.1667, 0.5374], ["C", 0.6667, 0.5, 0.5374], ["C", 0.8333, 0.8333, 0.5374], ["C", 0.6667, 1.0, 0.5374], ["C", 0.8333, 0.3333, 0.5374], ["C", 0.0, 0.6667, 0.5374], ["C", 0.0, 0.1667, 0.5374], ["Si", 0.1667, 0.5, 0.4955], ["Si", 0.3333, 0.8333, 0.4955], ["Si", 0.1667, 1.0, 0.4955], ["Si", 0.3333, 0.3333, 0.4955], ["Si", 0.5, 0.6667, 0.4955], ["Si", 0.5, 0.1667, 0.4955], ["Si", 0.6667, 0.5, 0.4955], ["Si", 0.8333, 0.8333, 0.4955], ["Si", 0.6667, 1.0, 0.4955], ["Si", 0.8333, 0.3333, 0.4955], ["Si", 0.0, 0.6667, 0.4955], ["Si", 0.0, 0.1667, 0.4955], ["C", 0.1667, 0.6667, 0.4815], ["C", 0.3333, 0.0, 0.4815], ["C", 0.1667, 0.1667, 0.4815], ["C", 0.3333, 0.5, 0.4815], ["C", 0.5, 0.8333, 0.4815], ["C", 0.5, 0.3333, 0.4815], ["C", 0.6667, 0.6667, 0.4815], ["C", 0.8333, 0.0, 0.4815], ["C", 0.6667, 0.1667, 0.4815], ["C", 0.8333, 0.5, 0.4815], ["C", 0.0, 0.8333, 0.4815], ["C", 0.0, 0.3333, 0.4815], ["Si", 0.1667, 0.6667, 0.4397], ["Si", 0.3333, 0.0, 0.4397], ["Si", 0.1667, 0.1667, 0.4397], ["Si", 0.3333, 0.5, 0.4397], ["Si", 0.5, 0.8333, 0.4397], ["Si", 0.5, 0.3333, 0.4397], ["Si", 0.6667, 0.6667, 0.4397], ["Si", 0.8333, 0.0, 0.4397], ["Si", 0.6667, 0.1667, 0.4397], ["Si", 0.8333, 0.5, 0.4397], ["Si", 0.0, 0.8333, 0.4397], ["Si", 0.0, 0.3333, 0.4397], ["C", 1.0, 0.5, 0.4259], ["C", 0.1667, 0.8333, 0.4259], ["C", 0.0, 0.0, 0.4259], ["C", 0.1667, 0.3333, 0.4259], ["C", 0.3333, 0.6667, 0.4259], ["C", 0.3333, 0.1667, 0.4259], ["C", 0.5, 0.5, 0.4259], ["C", 0.6667, 0.8333, 0.4259], ["C", 0.5, 1.0, 0.4259], ["C", 0.6667, 0.3333, 0.4259], ["C", 0.8333, 0.6667, 0.4259], ["C", 0.8333, 0.1667, 0.4259], ["Si", 1.0, 0.5, 0.3839], ["Si", 0.1667, 0.8333, 0.3839], ["Si", 0.0, 0.0, 0.3839], ["Si", 0.1667, 0.3333, 0.3839], ["Si", 0.3333, 0.6667, 0.3839], ["Si", 0.3333, 0.1667, 0.3839], ["Si", 0.5, 0.5, 0.3839], ["Si", 0.6667, 0.8333, 0.3839], ["Si", 0.5, 1.0, 0.3839], ["Si", 0.6667, 0.3333, 0.3839], ["Si", 0.8333, 0.6667, 0.3839], ["Si", 0.8333, 0.1667, 0.3839], ["C", 0.1667, 0.6667, 0.37], ["C", 0.3333, 0.0, 0.37], ["C", 0.1667, 0.1667, 0.37], ["C", 0.3333, 0.5, 0.37], ["C", 0.5, 0.8333, 0.37], ["C", 0.5, 0.3333, 0.37], ["C", 0.6667, 0.6667, 0.37], ["C", 0.8333, 0.0, 0.37], ["C", 0.6667, 0.1667, 0.37], ["C", 0.8333, 0.5, 0.37], ["C", 0.0, 0.8333, 0.37], ["C", 0.0, 0.3333, 0.37], ["H", 0.1667, 0.6667, 0.3463], ["H", 0.3333, 0.0, 0.3463], ["H", 0.1667, 0.1667, 0.3463], ["H", 0.3333, 0.5, 0.3463], ["H", 0.5, 0.8333, 0.3463], ["H", 0.5, 0.3333, 0.3463], ["H", 0.6667, 0.6667, 0.3463], ["H", 0.8333, 0.0, 0.3463], ["H", 0.6667, 0.1667, 0.3463], ["H", 0.8333, 0.5, 0.3463], ["H", 0.0, 0.8333, 0.3463], ["H", 0.0, 0.3333, 0.3463], ["Si", 0.0015, 0.5034, 0.0006], ["Si", 0.1709, 0.8408, 0.9983], ["Si", 0.0007, 0.0034, 0.9999], ["Si", 0.1669, 0.3385, 0.0005], ["Si", 0.3338, 0.6699, 0.9993], ["Si", 0.3318, 0.1709, 0.9998], ["Si", 0.5013, 0.5062, 0.9998], ["Si", 0.6701, 0.836, 0.9996], ["Si", 0.5019, 0.0058, 0.9994], ["Si", 0.6651, 0.3347, 0.0011], ["Si", 0.8356, 0.6709, 0.9999], ["Si", 0.833, 0.1723, 0.0016], ["C", 0.1687, 0.6728, 0.0131], ["C", 0.3353, 0.0051, 0.0132], ["C", 0.166, 0.1701, 0.0139], ["C", 0.3341, 0.5051, 0.0143], ["C", 0.5015, 0.837, 0.0124], ["C", 0.4986, 0.3369, 0.0136], ["C", 0.669, 0.67, 0.0141], ["C", 0.8342, 0.0035, 0.0136], ["C", 0.665, 0.1682, 0.0152], ["C", 0.834, 0.5031, 0.0133], ["C", 0.0034, 0.837, 0.0135], ["C", 0.0009, 0.3373, 0.0146], ["Si", 0.1672, 0.668, 0.0554], ["Si", 0.3336, 0.0009, 0.0555], ["Si", 0.1665, 0.1672, 0.0557], ["Si", 0.3335, 0.5011, 0.0558], ["Si", 0.5003, 0.8338, 0.0552], ["Si", 0.4993, 0.3338, 0.0556], ["Si", 0.667, 0.6671, 0.0557], ["Si", 0.8334, 0.0003, 0.0557], ["Si", 0.6658, 0.1664, 0.0563], ["Si", 0.8335, 0.5006, 0.0556], ["Si", 0.001, 0.8339, 0.0555], ["Si", 0.0004, 0.3341, 0.0561], ["C", 0.1667, 0.5, 0.0696], ["C", 0.3333, 0.8333, 0.0696], ["C", 0.1667, 1.0, 0.0696], ["C", 0.3333, 0.3333, 0.0696], ["C", 0.5, 0.6667, 0.0696], ["C", 0.5, 0.1667, 0.0696], ["C", 0.6667, 0.5, 0.0696], ["C", 0.8333, 0.8333, 0.0696], ["C", 0.6667, 1.0, 0.0696], ["C", 0.8333, 0.3333, 0.0696], ["C", 0.0, 0.6667, 0.0696], ["C", 0.0, 0.1667, 0.0696], ["Si", 0.1667, 0.5, 0.1115], ["Si", 0.3333, 0.8333, 0.1115], ["Si", 0.1667, 1.0, 0.1115], ["Si", 0.3333, 0.3333, 0.1115], ["Si", 0.5, 0.6667, 0.1115], ["Si", 0.5, 0.1667, 0.1115], ["Si", 0.6667, 0.5, 0.1115], ["Si", 0.8333, 0.8333, 0.1115], ["Si", 0.6667, 1.0, 0.1115], ["Si", 0.8333, 0.3333, 0.1115], ["Si", 0.0, 0.6667, 0.1115], ["Si", 0.0, 0.1667, 0.1115], ["C", 0.1667, 0.6667, 0.1255], ["C", 0.3333, 0.0, 0.1255], ["C", 0.1667, 0.1667, 0.1255], ["C", 0.3333, 0.5, 0.1255], ["C", 0.5, 0.8333, 0.1255], ["C", 0.5, 0.3333, 0.1255], ["C", 0.6667, 0.6667, 0.1255], ["C", 0.8333, 0.0, 0.1255], ["C", 0.6667, 0.1667, 0.1255], ["C", 0.8333, 0.5, 0.1255], ["C", 0.0, 0.8333, 0.1255], ["C", 0.0, 0.3333, 0.1255], ["Si", 0.1667, 0.6667, 0.1673], ["Si", 0.3333, 0.0, 0.1673], ["Si", 0.1667, 0.1667, 0.1673], ["Si", 0.3333, 0.5, 0.1673], ["Si", 0.5, 0.8333, 0.1673], ["Si", 0.5, 0.3333, 0.1673], ["Si", 0.6667, 0.6667, 0.1673], ["Si", 0.8333, 0.0, 0.1673], ["Si", 0.6667, 0.1667, 0.1673], ["Si", 0.8333, 0.5, 0.1673], ["Si", 0.0, 0.8333, 0.1673], ["Si", 0.0, 0.3333, 0.1673], ["C", 1.0, 0.5, 0.1811], ["C", 0.1667, 0.8333, 0.1811], ["C", 0.0, 0.0, 0.1811], ["C", 0.1667, 0.3333, 0.1811], ["C", 0.3333, 0.6667, 0.1811], ["C", 0.3333, 0.1667, 0.1811], ["C", 0.5, 0.5, 0.1811], ["C", 0.6667, 0.8333, 0.1811], ["C", 0.5, 1.0, 0.1811], ["C", 0.6667, 0.3333, 0.1811], ["C", 0.8333, 0.6667, 0.1811], ["C", 0.8333, 0.1667, 0.1811], ["Si", 1.0, 0.5, 0.2231], ["Si", 0.1667, 0.8333, 0.2231], ["Si", 0.0, 0.0, 0.2231], ["Si", 0.1667, 0.3333, 0.2231], ["Si", 0.3333, 0.6667, 0.2231], ["Si", 0.3333, 0.1667, 0.2231], ["Si", 0.5, 0.5, 0.2231], ["Si", 0.6667, 0.8333, 0.2231], ["Si", 0.5, 1.0, 0.2231], ["Si", 0.6667, 0.3333, 0.2231], ["Si", 0.8333, 0.6667, 0.2231], ["Si", 0.8333, 0.1667, 0.2231], ["C", 0.1667, 0.6667, 0.2371], ["C", 0.3333, 0.0, 0.2371], ["C", 0.1667, 0.1667, 0.2371], ["C", 0.3333, 0.5, 0.2371], ["C", 0.5, 0.8333, 0.2371], ["C", 0.5, 0.3333, 0.2371], ["C", 0.6667, 0.6667, 0.2371], ["C", 0.8333, 0.0, 0.2371], ["C", 0.6667, 0.1667, 0.2371], ["C", 0.8333, 0.5, 0.2371], ["C", 0.0, 0.8333, 0.2371], ["C", 0.0, 0.3333, 0.2371], ["H", 0.1667, 0.6667, 0.2608], ["H", 0.3333, 0.0, 0.2608], ["H", 0.1667, 0.1667, 0.2608], ["H", 0.3333, 0.5, 0.2608], ["H", 0.5, 0.8333, 0.2608], ["H", 0.5, 0.3333, 0.2608], ["H", 0.6667, 0.6667, 0.2608], ["H", 0.8333, 0.0, 0.2608], ["H", 0.6667, 0.1667, 0.2608], ["H", 0.8333, 0.5, 0.2608], ["H", 0.0, 0.8333, 0.2608], ["H", 0.0, 0.3333, 0.2608], ["N", 0.1705, 0.8317, 0.6463], ["Ti", 0.9452, 0.2943, 0.7437], ["O", 0.5152, 0.5104, 0.8604], ["O", 0.4066, 0.2351, 0.8562], ["O", 0.8098, 0.534, 0.6929], ["O", 0.6938, 0.375, 0.8493], ["O", 0.1037, 0.0292, 0.8548], ["O", 0.9964, 0.5144, 0.6427], ["N", 0.3688, 0.6757, 0.7404], ["N", 0.8403, 0.7195, 0.8531], ["O", 0.5118, 0.846, 0.6909], ["N", 0.4929, 0.5132, 0.9621], ["O", 0.2027, 0.4116, 0.8619], ["Ti", 0.5132, 0.6692, 0.9351], ["O", 0.9996, 0.9149, 0.7972], ["Ti", 0.8459, 0.5547, 0.8393], ["O", 0.4612, 0.0443, 0.7535], ["O", 0.5222, 0.3298, 0.7448], ["Ti", 0.515, 0.4043, 0.8239], ["O", 0.8787, 0.8741, 0.7438], ["O", 0.7973, 0.9317, 0.869], ["Ti", 0.1397, 0.488, 0.9398], ["O", 0.9573, 0.4879, 0.8651], ["O", 0.316, 0.1697, 0.6435], ["Ti", 0.3125, 0.3329, 0.6676], ["Ti", 0.407, 0.83, 0.8391], ["Ti", 0.6785, 0.057, 0.6722], ["O", 0.1659, 0.7937, 0.7598], ["O", 0.6585, 0.3465, 0.643], ["N", 0.2845, 0.9625, 0.9076], ["O", 0.824, 0.0544, 0.6956], ["Ti", 0.1439, 0.5401, 0.8762], ["Ti", 0.5868, 0.2292, 0.7644], ["O", 0.9993, 0.8157, 0.6947], ["Hf", 0.5684, 0.1565, 0.8404], ["O", 0.6536, 0.1957, 0.6928], ["O", 0.9662, 0.6052, 0.8069], ["Ti", 0.2083, 0.5361, 0.7147], ["O", 0.2313, 0.6927, 0.8517], ["Ti", 0.9888, 0.6446, 0.6676], ["N", 0.758, 0.8735, 0.8114], ["Ti", 0.8335, 0.7086, 0.7171], ["O", 0.8225, 0.1847, 0.9658], ["Ti", 0.1782, 0.0154, 0.9324], ["O", 0.5342, 0.2481, 0.8027], ["O", 0.9899, 0.1727, 0.7639], ["Ti", 0.9142, 0.9123, 0.8401], ["Ti", 0.3319, 0.3774, 0.8802], ["N", 0.5913, 0.6897, 0.7668], ["Ti", 0.397, 0.5792, 0.7744], ["O", 0.4995, 0.9936, 0.8714], ["Ti", 0.677, 0.1804, 0.9441], ["O", 0.3297, 0.6716, 0.9622], ["O", 0.4677, 0.34, 0.6916], ["Ti", 0.3144, 0.8174, 0.6723], ["O", 0.0233, 0.3813, 0.9081], ["O", 0.0022, 0.8952, 0.9152], ["N", 0.169, 0.6634, 0.6925], ["O", 0.8428, 0.6855, 0.9634], ["Hf", 0.5246, 0.6785, 0.6691], ["O", 0.0158, 0.5049, 0.9643], ["O", 0.0745, 0.4877, 0.7544], ["O", 0.0098, 0.0086, 0.6438], ["Ti", 0.3376, 0.2797, 0.7297], ["Ti", 0.6131, 0.8787, 0.7921], ["O", 0.3345, 0.5061, 0.6879], ["Ti", 0.6521, 0.9717, 0.8844], ["O", 0.4933, 0.5066, 0.6424], ["O", 0.7771, 0.2866, 0.7569], ["O", 0.9975, 0.9923, 0.9637], ["O", 0.2014, 0.6561, 0.9123], ["Ti", 0.661, 0.7082, 0.8701], ["N", 0.2174, 0.0884, 0.747], ["O", 0.3271, 0.9719, 0.8362], ["Ti", 0.6462, 0.3541, 0.6825], ["O", 0.4151, 0.7255, 0.8045], ["Ti", 0.8357, 0.3018, 0.8884], ["O", 0.5692, 0.0029, 0.8141], ["O", 0.5077, 0.9972, 0.6444], ["N", 0.6795, 0.7183, 0.9111], ["O", 0.355, 0.6914, 0.6434], ["Ti", 0.2822, 0.9561, 0.7391], ["Hf", 0.1511, 0.9976, 0.6723], ["O", 0.679, 0.8268, 0.9632], ["O", 0.6599, 0.3189, 0.9654], ["O", 0.1932, 0.8631, 0.9615], ["Ti", 0.3302, 0.8423, 0.9302], ["O", 0.4968, 0.8426, 0.9177], ["Ti", 0.5661, 0.7936, 0.7315], ["O", 0.6925, 0.5451, 0.8092], ["Ti", 0.986, 0.1973, 0.6771], ["O", 0.258, 0.2096, 0.9085], ["N", 0.8342, 0.1711, 0.6465], ["O", 0.3969, 0.4342, 0.803], ["Ti", 0.8439, 0.822, 0.9394], ["O", 0.1581, 0.324, 0.6431], ["O", 0.7542, 0.1643, 0.8588], ["N", 0.1747, 0.3535, 0.9624], ["Ti", 0.0132, 0.6187, 0.7678], ["O", 0.7076, 0.3097, 0.9112], ["N", 0.1786, 0.1927, 0.6922], ["Ti", 0.2687, 0.0434, 0.8661], ["O", 0.8617, 0.6734, 0.6425], ["O", 0.6527, 0.6991, 0.7045], ["Hf", 0.7895, 0.7279, 0.7841], ["O", 0.5068, 0.0169, 0.9622], ["O", 0.2982, 0.4045, 0.7464], ["Ti", 0.029, 0.025, 0.7638], ["O", 0.6518, 0.954, 0.7539], ["N", 0.358, 0.4962, 0.9131], ["O", 0.7563, 0.1083, 0.9126], ["N", 0.0249, 0.342, 0.7052], ["O", 0.3153, 0.1723, 0.9631], ["N", 0.8568, 0.6244, 0.751], ["Ti", 0.3304, 0.3518, 0.9431], ["O", 0.5291, 0.7807, 0.8612], ["O", 0.6667, 0.8348, 0.6425], ["O", 0.3054, 0.9686, 0.6969]]}, "structure_after_r2scan": {"lattice_angstrom": [[9.228, 5.328, 0.0], [-9.228, 5.328, 0.0], [0.0, 0.0, 45.146]], "sites_fractional": [["Si", 0.999, 0.4983, 0.6062], ["Si", 0.1672, 0.8305, 0.6075], ["Si", 0.0001, 0.9995, 0.6074], ["Si", 0.164, 0.3302, 0.6064], ["Si", 0.3361, 0.6683, 0.6065], ["Si", 0.3304, 0.1641, 0.6067], ["Si", 0.4998, 0.4987, 0.6057], ["Si", 0.6685, 0.8342, 0.6064], ["Si", 0.5018, 0.9983, 0.6079], ["Si", 0.6657, 0.3332, 0.6068], ["Si", 0.8379, 0.6662, 0.6067], ["Si", 0.8333, 0.1663, 0.6082], ["C", 0.1676, 0.6652, 0.5932], ["C", 0.3345, 0.9988, 0.5941], ["C", 0.1656, 0.1652, 0.5925], ["C", 0.3322, 0.499, 0.5932], ["C", 0.5017, 0.8337, 0.5925], ["C", 0.4982, 0.3312, 0.5932], ["C", 0.6689, 0.6661, 0.5936], ["C", 0.8346, 0.0003, 0.5934], ["C", 0.6666, 0.1663, 0.5939], ["C", 0.8325, 0.498, 0.5925], ["C", 0.0023, 0.8343, 0.5932], ["C", 0.9992, 0.3321, 0.5934], ["Si", 0.1669, 0.6666, 0.5513], ["Si", 0.3335, 0.9996, 0.5517], ["Si", 0.1662, 0.1661, 0.5511], ["Si", 0.3327, 0.4998, 0.5512], ["Si", 0.5003, 0.8336, 0.5512], ["Si", 0.4994, 0.3326, 0.5512], ["Si", 0.6673, 0.6666, 0.5514], ["Si", 0.8337, 0.0002, 0.5515], ["Si", 0.6667, 0.1664, 0.5517], ["Si", 0.833, 0.4994, 0.5511], ["Si", 0.0007, 0.8338, 0.5514], ["Si", 0.9995, 0.3328, 0.5514], ["C", 0.1667, 0.5, 0.5374], ["C", 0.3333, 0.8333, 0.5374], ["C", 0.1667, 1.0, 0.5374], ["C", 0.3333, 0.3333, 0.5374], ["C", 0.5, 0.6667, 0.5374], ["C", 0.5, 0.1667, 0.5374], ["C", 0.6667, 0.5, 0.5374], ["C", 0.8333, 0.8333, 0.5374], ["C", 0.6667, 1.0, 0.5374], ["C", 0.8333, 0.3333, 0.5374], ["C", 0.0, 0.6667, 0.5374], ["C", 0.0, 0.1667, 0.5374], ["Si", 0.1667, 0.5, 0.4955], ["Si", 0.3333, 0.8333, 0.4955], ["Si", 0.1667, 1.0, 0.4955], ["Si", 0.3333, 0.3333, 0.4955], ["Si", 0.5, 0.6667, 0.4955], ["Si", 0.5, 0.1667, 0.4955], ["Si", 0.6667, 0.5, 0.4955], ["Si", 0.8333, 0.8333, 0.4955], ["Si", 0.6667, 1.0, 0.4955], ["Si", 0.8333, 0.3333, 0.4955], ["Si", 0.0, 0.6667, 0.4955], ["Si", 0.0, 0.1667, 0.4955], ["C", 0.1667, 0.6667, 0.4815], ["C", 0.3333, 0.0, 0.4815], ["C", 0.1667, 0.1667, 0.4815], ["C", 0.3333, 0.5, 0.4815], ["C", 0.5, 0.8333, 0.4815], ["C", 0.5, 0.3333, 0.4815], ["C", 0.6667, 0.6667, 0.4815], ["C", 0.8333, 0.0, 0.4815], ["C", 0.6667, 0.1667, 0.4815], ["C", 0.8333, 0.5, 0.4815], ["C", 0.0, 0.8333, 0.4815], ["C", 0.0, 0.3333, 0.4815], ["Si", 0.1667, 0.6667, 0.4397], ["Si", 0.3333, 0.0, 0.4397], ["Si", 0.1667, 0.1667, 0.4397], ["Si", 0.3333, 0.5, 0.4397], ["Si", 0.5, 0.8333, 0.4397], ["Si", 0.5, 0.3333, 0.4397], ["Si", 0.6667, 0.6667, 0.4397], ["Si", 0.8333, 0.0, 0.4397], ["Si", 0.6667, 0.1667, 0.4397], ["Si", 0.8333, 0.5, 0.4397], ["Si", 0.0, 0.8333, 0.4397], ["Si", 0.0, 0.3333, 0.4397], ["C", 1.0, 0.5, 0.4259], ["C", 0.1667, 0.8333, 0.4259], ["C", 0.0, 0.0, 0.4259], ["C", 0.1667, 0.3333, 0.4259], ["C", 0.3333, 0.6667, 0.4259], ["C", 0.3333, 0.1667, 0.4259], ["C", 0.5, 0.5, 0.4259], ["C", 0.6667, 0.8333, 0.4259], ["C", 0.5, 1.0, 0.4259], ["C", 0.6667, 0.3333, 0.4259], ["C", 0.8333, 0.6667, 0.4259], ["C", 0.8333, 0.1667, 0.4259], ["Si", 1.0, 0.5, 0.3839], ["Si", 0.1667, 0.8333, 0.3839], ["Si", 0.0, 0.0, 0.3839], ["Si", 0.1667, 0.3333, 0.3839], ["Si", 0.3333, 0.6667, 0.3839], ["Si", 0.3333, 0.1667, 0.3839], ["Si", 0.5, 0.5, 0.3839], ["Si", 0.6667, 0.8333, 0.3839], ["Si", 0.5, 1.0, 0.3839], ["Si", 0.6667, 0.3333, 0.3839], ["Si", 0.8333, 0.6667, 0.3839], ["Si", 0.8333, 0.1667, 0.3839], ["C", 0.1667, 0.6667, 0.37], ["C", 0.3333, 0.0, 0.37], ["C", 0.1667, 0.1667, 0.37], ["C", 0.3333, 0.5, 0.37], ["C", 0.5, 0.8333, 0.37], ["C", 0.5, 0.3333, 0.37], ["C", 0.6667, 0.6667, 0.37], ["C", 0.8333, 0.0, 0.37], ["C", 0.6667, 0.1667, 0.37], ["C", 0.8333, 0.5, 0.37], ["C", 0.0, 0.8333, 0.37], ["C", 0.0, 0.3333, 0.37], ["H", 0.1667, 0.6667, 0.3463], ["H", 0.3333, 0.0, 0.3463], ["H", 0.1667, 0.1667, 0.3463], ["H", 0.3333, 0.5, 0.3463], ["H", 0.5, 0.8333, 0.3463], ["H", 0.5, 0.3333, 0.3463], ["H", 0.6667, 0.6667, 0.3463], ["H", 0.8333, 0.0, 0.3463], ["H", 0.6667, 0.1667, 0.3463], ["H", 0.8333, 0.5, 0.3463], ["H", 0.0, 0.8333, 0.3463], ["H", 0.0, 0.3333, 0.3463], ["Si", 0.9997, 0.4999, 0.0008], ["Si", 0.1694, 0.8372, 0.9985], ["Si", 0.9986, 0.9996, 0.9999], ["Si", 0.1651, 0.3346, 0.001], ["Si", 0.3313, 0.6658, 0.9996], ["Si", 0.3302, 0.1666, 0.0001], ["Si", 0.4993, 0.5022, 0.0001], ["Si", 0.668, 0.8323, 0.9996], ["Si", 0.5005, 0.0018, 0.9994], ["Si", 0.6639, 0.3309, 0.0007], ["Si", 0.8341, 0.6675, 0.0002], ["Si", 0.8316, 0.1688, 0.0015], ["C", 0.1668, 0.6695, 0.0132], ["C", 0.3341, 0.0017, 0.0133], ["C", 0.1644, 0.1664, 0.014], ["C", 0.3326, 0.5019, 0.0145], ["C", 0.4999, 0.8334, 0.0125], ["C", 0.4978, 0.3335, 0.0135], ["C", 0.6676, 0.667, 0.0141], ["C", 0.8325, 0.0004, 0.0135], ["C", 0.6642, 0.1654, 0.0151], ["C", 0.8323, 0.4998, 0.0133], ["C", 0.002, 0.834, 0.0135], ["C", 0.9991, 0.334, 0.0148], ["Si", 0.1668, 0.6675, 0.0554], ["Si", 0.3335, 0.0003, 0.0554], ["Si", 0.166, 0.1664, 0.0558], ["Si", 0.3332, 0.5006, 0.0558], ["Si", 0.5, 0.8332, 0.0552], ["Si", 0.4993, 0.3332, 0.0555], ["Si", 0.6666, 0.6665, 0.0557], ["Si", 0.833, 0.9998, 0.0556], ["Si", 0.6657, 0.1659, 0.0562], ["Si", 0.8331, 0.5, 0.0556], ["Si", 0.0008, 0.8334, 0.0554], ["Si", 1.0, 0.3334, 0.0562], ["C", 0.1667, 0.5, 0.0696], ["C", 0.3333, 0.8333, 0.0696], ["C", 0.1667, 1.0, 0.0696], ["C", 0.3333, 0.3333, 0.0696], ["C", 0.5, 0.6667, 0.0696], ["C", 0.5, 0.1667, 0.0696], ["C", 0.6667, 0.5, 0.0696], ["C", 0.8333, 0.8333, 0.0696], ["C", 0.6667, 1.0, 0.0696], ["C", 0.8333, 0.3333, 0.0696], ["C", 0.0, 0.6667, 0.0696], ["C", 0.0, 0.1667, 0.0696], ["Si", 0.1667, 0.5, 0.1115], ["Si", 0.3333, 0.8333, 0.1115], ["Si", 0.1667, 1.0, 0.1115], ["Si", 0.3333, 0.3333, 0.1115], ["Si", 0.5, 0.6667, 0.1115], ["Si", 0.5, 0.1667, 0.1115], ["Si", 0.6667, 0.5, 0.1115], ["Si", 0.8333, 0.8333, 0.1115], ["Si", 0.6667, 1.0, 0.1115], ["Si", 0.8333, 0.3333, 0.1115], ["Si", 0.0, 0.6667, 0.1115], ["Si", 0.0, 0.1667, 0.1115], ["C", 0.1667, 0.6667, 0.1255], ["C", 0.3333, 0.0, 0.1255], ["C", 0.1667, 0.1667, 0.1255], ["C", 0.3333, 0.5, 0.1255], ["C", 0.5, 0.8333, 0.1255], ["C", 0.5, 0.3333, 0.1255], ["C", 0.6667, 0.6667, 0.1255], ["C", 0.8333, 0.0, 0.1255], ["C", 0.6667, 0.1667, 0.1255], ["C", 0.8333, 0.5, 0.1255], ["C", 0.0, 0.8333, 0.1255], ["C", 0.0, 0.3333, 0.1255], ["Si", 0.1667, 0.6667, 0.1673], ["Si", 0.3333, 0.0, 0.1673], ["Si", 0.1667, 0.1667, 0.1673], ["Si", 0.3333, 0.5, 0.1673], ["Si", 0.5, 0.8333, 0.1673], ["Si", 0.5, 0.3333, 0.1673], ["Si", 0.6667, 0.6667, 0.1673], ["Si", 0.8333, 0.0, 0.1673], ["Si", 0.6667, 0.1667, 0.1673], ["Si", 0.8333, 0.5, 0.1673], ["Si", 0.0, 0.8333, 0.1673], ["Si", 0.0, 0.3333, 0.1673], ["C", 1.0, 0.5, 0.1811], ["C", 0.1667, 0.8333, 0.1811], ["C", 0.0, 0.0, 0.1811], ["C", 0.1667, 0.3333, 0.1811], ["C", 0.3333, 0.6667, 0.1811], ["C", 0.3333, 0.1667, 0.1811], ["C", 0.5, 0.5, 0.1811], ["C", 0.6667, 0.8333, 0.1811], ["C", 0.5, 1.0, 0.1811], ["C", 0.6667, 0.3333, 0.1811], ["C", 0.8333, 0.6667, 0.1811], ["C", 0.8333, 0.1667, 0.1811], ["Si", 1.0, 0.5, 0.2231], ["Si", 0.1667, 0.8333, 0.2231], ["Si", 0.0, 0.0, 0.2231], ["Si", 0.1667, 0.3333, 0.2231], ["Si", 0.3333, 0.6667, 0.2231], ["Si", 0.3333, 0.1667, 0.2231], ["Si", 0.5, 0.5, 0.2231], ["Si", 0.6667, 0.8333, 0.2231], ["Si", 0.5, 1.0, 0.2231], ["Si", 0.6667, 0.3333, 0.2231], ["Si", 0.8333, 0.6667, 0.2231], ["Si", 0.8333, 0.1667, 0.2231], ["C", 0.1667, 0.6667, 0.2371], ["C", 0.3333, 0.0, 0.2371], ["C", 0.1667, 0.1667, 0.2371], ["C", 0.3333, 0.5, 0.2371], ["C", 0.5, 0.8333, 0.2371], ["C", 0.5, 0.3333, 0.2371], ["C", 0.6667, 0.6667, 0.2371], ["C", 0.8333, 0.0, 0.2371], ["C", 0.6667, 0.1667, 0.2371], ["C", 0.8333, 0.5, 0.2371], ["C", 0.0, 0.8333, 0.2371], ["C", 0.0, 0.3333, 0.2371], ["H", 0.1667, 0.6667, 0.2608], ["H", 0.3333, 0.0, 0.2608], ["H", 0.1667, 0.1667, 0.2608], ["H", 0.3333, 0.5, 0.2608], ["H", 0.5, 0.8333, 0.2608], ["H", 0.5, 0.3333, 0.2608], ["H", 0.6667, 0.6667, 0.2608], ["H", 0.8333, 0.0, 0.2608], ["H", 0.6667, 0.1667, 0.2608], ["H", 0.8333, 0.5, 0.2608], ["H", 0.0, 0.8333, 0.2608], ["H", 0.0, 0.3333, 0.2608], ["N", 0.1682, 0.8224, 0.6461], ["Ti", 0.9444, 0.2694, 0.7422], ["O", 0.512, 0.4813, 0.8618], ["O", 0.4128, 0.1963, 0.8542], ["O", 0.8111, 0.5211, 0.6923], ["O", 0.6965, 0.349, 0.8494], ["O", 0.1082, 0.9968, 0.8551], ["O", 0.9951, 0.5055, 0.6425], ["N", 0.3677, 0.6497, 0.7413], ["N", 0.8382, 0.6948, 0.8544], ["O", 0.5067, 0.8318, 0.6915], ["N", 0.4889, 0.5052, 0.9621], ["O", 0.1931, 0.3857, 0.8623], ["Ti", 0.5101, 0.6612, 0.9355], ["O", 0.0007, 0.8931, 0.798], ["Ti", 0.8432, 0.5321, 0.8393], ["O", 0.4545, 0.0074, 0.7536], ["O", 0.5236, 0.2957, 0.7421], ["Ti", 0.5114, 0.3735, 0.8246], ["O", 0.8803, 0.8507, 0.7448], ["O", 0.7997, 0.913, 0.8693], ["Ti", 0.1326, 0.4762, 0.9405], ["O", 0.9567, 0.4681, 0.8643], ["O", 0.3143, 0.1613, 0.6433], ["Ti", 0.3121, 0.3236, 0.6678], ["Ti", 0.4057, 0.8036, 0.8381], ["Ti", 0.677, 0.043, 0.6716], ["O", 0.1552, 0.7659, 0.758], ["O", 0.6579, 0.3385, 0.6431], ["N", 0.2826, 0.9487, 0.9076], ["O", 0.8233, 0.0423, 0.695], ["Ti", 0.1418, 0.5181, 0.8769], ["Ti", 0.5832, 0.195, 0.7627], ["O", 0.9969, 0.8034, 0.6945], ["Hf", 0.572, 0.1317, 0.8388], ["O", 0.6516, 0.1807, 0.6927], ["O", 0.9569, 0.5917, 0.8055], ["Ti", 0.2047, 0.5223, 0.7141], ["O", 0.2327, 0.6665, 0.852], ["Ti", 0.9859, 0.6355, 0.6667], ["N", 0.7563, 0.8411, 0.8121], ["Ti", 0.8308, 0.6912, 0.7167], ["O", 0.8212, 0.1779, 0.9656], ["Ti", 0.1766, 0.0038, 0.9322], ["O", 0.5421, 0.2258, 0.8012], ["O", 0.9928, 0.1516, 0.7628], ["Ti", 0.9145, 0.8879, 0.8414], ["Ti", 0.328, 0.3661, 0.882], ["N", 0.5938, 0.6632, 0.7662], ["Ti", 0.4006, 0.5511, 0.7742], ["O", 0.4936, 0.9708, 0.8704], ["Ti", 0.6744, 0.1711, 0.9441], ["O", 0.3247, 0.6637, 0.9625], ["O", 0.4696, 0.3311, 0.6908], ["Ti", 0.3136, 0.8076, 0.6719], ["O", 0.0143, 0.3642, 0.909], ["O", 1.0, 0.8851, 0.9155], ["N", 0.1699, 0.6537, 0.6926], ["O", 0.8405, 0.6796, 0.9636], ["Hf", 0.522, 0.6693, 0.6686], ["O", 0.0113, 0.4978, 0.9645], ["O", 0.0704, 0.4626, 0.7532], ["O", 0.0082, 0.0035, 0.6441], ["Ti", 0.3373, 0.253, 0.7287], ["Ti", 0.6134, 0.8486, 0.7923], ["O", 0.3341, 0.4973, 0.6878], ["Ti", 0.6533, 0.9555, 0.8838], ["O", 0.491, 0.4987, 0.6422], ["O", 0.7745, 0.256, 0.7553], ["O", 0.9929, 0.9859, 0.9637], ["O", 0.1928, 0.6409, 0.9124], ["Ti", 0.6559, 0.6838, 0.871], ["N", 0.2145, 0.0619, 0.7464], ["O", 0.3237, 0.9329, 0.8326], ["Ti", 0.646, 0.3405, 0.6825], ["O", 0.4171, 0.697, 0.8047], ["Ti", 0.8317, 0.2875, 0.8875], ["O", 0.5731, 0.9743, 0.8139], ["O", 0.5058, 0.989, 0.6444], ["N", 0.6747, 0.7053, 0.9118], ["O", 0.3531, 0.6828, 0.6431], ["Ti", 0.2775, 0.9299, 0.7382], ["Hf", 0.1496, 0.9862, 0.6721], ["O", 0.6749, 0.8197, 0.9631], ["O", 0.6579, 0.3117, 0.965], ["O", 0.1904, 0.8562, 0.9614], ["Ti", 0.3232, 0.8236, 0.9305], ["O", 0.4877, 0.8237, 0.9178], ["Ti", 0.5639, 0.7706, 0.7317], ["O", 0.6871, 0.5208, 0.8107], ["Ti", 0.9847, 0.1815, 0.6756], ["O", 0.2617, 0.2056, 0.9092], ["N", 0.8324, 0.1614, 0.6463], ["O", 0.3932, 0.404, 0.8041], ["Ti", 0.8425, 0.8162, 0.9401], ["O", 0.1584, 0.3166, 0.643], ["O", 0.7537, 0.1399, 0.859], ["N", 0.1717, 0.3453, 0.9628], ["Ti", 0.0057, 0.5908, 0.7666], ["O", 0.706, 0.297, 0.9105], ["N", 0.1805, 0.18, 0.6923], ["Ti", 0.2744, 0.0069, 0.864], ["O", 0.8605, 0.6665, 0.6424], ["O", 0.6532, 0.6864, 0.7036], ["Hf", 0.7953, 0.7019, 0.785], ["O", 0.5059, 0.0091, 0.9622], ["O", 0.3062, 0.3781, 0.7469], ["Ti", 0.03, 0.0024, 0.7644], ["O", 0.6544, 0.9288, 0.7543], ["N", 0.3494, 0.4889, 0.9134], ["O", 0.7436, 0.0872, 0.9131], ["N", 0.0282, 0.3263, 0.704], ["O", 0.3133, 0.1664, 0.9633], ["N", 0.8504, 0.5969, 0.75], ["Ti", 0.327, 0.3432, 0.944], ["O", 0.5318, 0.76, 0.8618], ["O", 0.6638, 0.8318, 0.6427], ["O", 0.305, 0.9575, 0.6962]]}, "definitions": "The barrier for holes is the channel's valence edge less the insulator's, and that for electrons is the insulator's conduction edge less the channel's. By our own rule, the glass's valence edge passes over one filled level for every 20 anions, which in oxides usually puts it 0.2 to 0.7 eV under the highest, and with nitrogen can put it further. Its conduction edge passes over up to as many empty levels that are spread over fewer than ten atoms.", "run_times": ["r²SCAN and HSE06 on the channel's crystal (8 atoms): 8 s on 16 vCPUs (Intel Xeon).", "melt, quench and vibrations of the glass with PET-MAD, 6 runs (107 atoms): 1,695 to 2,465 s each on 4 vCPUs (AMD EPYC).", "r²SCAN relaxation of the glass in the DFT code, 6 runs (107 atoms): 314 to 590 s each on 16 vCPUs (Intel Xeon).", "levels of the glass in the DFT code, once with HSE06 and twice with dielectric-dependent PBE0, 6 runs (107 atoms): 467 to 957 s each on 16 vCPUs (Intel Xeon).", "melt and quench of the insulator on the channel with PET-MAD, 10 runs (286 atoms): 889 to 2,749 s each on 16 vCPUs (AMD EPYC, Intel Xeon).", "r²SCAN relaxation of the stack in the DFT code, 10 runs (382 atoms): 226 to 854 s each on 16 vCPUs (Intel Xeon)."]}